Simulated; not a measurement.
{"formula": "K3ScSb2O6", "space_group": "P-3m1", "property": "band gap", "method": {"name": "HSE06, without phonons or spin–orbit coupling, but for the values that name the coupling", "program": "dft", "known_error": "In our tests on 31 oxides and halides of Zn, Cd, Ga, In, Ge, Sn or Sb, HSE06's gap was nearly always narrower than the measured one, by 0.55 eV on average."}, "notes": ["The change that spin–orbit coupling makes to the gap is from HSE06 made self-consistent with it."], "values": {"band_gap_eV": 3.69, "gap_type": "indirect", "valence_top_at": "Γ", "conduction_bottom_at": "K", "least_direct_gap_eV": 4.09, "least_direct_gap_at": "Γ", "band_gap_with_spin_orbit_eV": 3.69, "least_direct_gap_with_spin_orbit_eV": 4.03}, "structure": {"cell": {"a": 5.884, "c": 7.002}, "sites": [["K", "1a", 0, 0, 0], ["K", "2d", "1/3", "2/3", 0.3512], ["Sc", "1b", 0, 0, 0.5], ["Sb", "2d", "1/3", "2/3", 0.8139], ["O", "6i", 0.1675, 0.8325, 0.6805]], "relaxed_in": "r²SCAN", "starting_structure": "a calculated one from the Alexandria database"}, "ground_state": {"method": "r²SCAN", "program": "dft", "energy_above_hull_meV_per_atom": 0, "band_gap_eV": 3.04, "band_gap_with_spin_orbit_eV": 3.04, "magnetic_order": "none"}, "run_times": {"this_property": ["HSE06 single point with band energies (12 atoms, 36 k-points, bands at 3 k-points): 26 s on 16 vCPUs (Intel Xeon).", "HSE06 single point (12 atoms, 18 k-points): 9 s on 16 vCPUs (Intel Xeon).", "HSE06+SOC single point (12 atoms, 18 k-points): 49 s on 16 vCPUs (Intel Xeon).", "Together these used 22 vCPU-minutes."]}}